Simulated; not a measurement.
{"formula": "CoCl2", "space_group": "R-3m", "property": "relaxed structure and ground state", "method": {"name": "r²SCAN", "program": "dft", "in_general": "The crystal is relaxed with density functional theory in a plane-wave PAW code, using r²SCAN, a meta-GGA functional, with spin. DFT starts from a learned potential's guess (PET-MAD or PET-OMat) where that lies near the starting structure, and from the starting structure too where the guess goes far. A few collinear magnetic orders are tried wherever a moment survives, and the relaxation keeps the starting symmetry unless such an order lowers it. All this is at 0 K, for perfectly ordered crystals, without zero-point energy, spin–orbit coupling, a Hubbard U or long-range dispersion forces."}, "values": {"volume_Å3_per_atom": 21.71, "density_g_per_cm3": 3.31, "formation_energy_eV_per_atom": -1.024, "cohesive_energy_eV_per_atom": 3.46, "band_gap_eV": 1.56, "least_direct_gap_eV": 1.63, "magnetic_order": "antiferromagnetic", "net_spin_moment_μB_per_formula_unit": 0.0, "largest_atomic_spin_moment_μB": 2.61}, "structure": {"cell": {"a": 3.548, "c": 17.922}, "sites": [["Co", "3a", 0, 0, 0], ["Cl", "6c", 0, 0, 0.2597]], "relaxed_in": "r²SCAN", "starting_structure": "a measured one from the Crystallography Open Database", "before_relaxation": {"space_group": "R-3m", "cell": {"a": 3.543, "c": 17.431}, "sites": [["Co", "3a", 0, 0, 0], ["Cl", "6c", 0, 0, 0.25]]}}, "measured": ["Measured at an unlisted temperature: a = 3.543 Å and c = 17.431 Å (Zeitschrift für Kristallographie 88, 136, 1934; COD 1011293). Cells that old were often given in kX units, and so may be 0.2% too short. The relaxed volume is 3.1% larger. In the measured cell, the relaxed fractional coordinates put every atom within 0.17 Å of its measured place. One Co atom's 6 nearest Cl in the measured crystal lie at a mean of 2.51 Å, and in the relaxed one the same atoms lie at a mean of 2.44 Å. Either the calculation or the measurement may be at fault, since published coordinates are often much less sure than the cell."], "notes_on_the_results": {"notes": ["Relaxed CoCl₂: space group R-3m, 3 atoms in the primitive cell, 21.71 Å³ per atom, 3.31 g/cm³", "Neighbours: Co has 6 Cl at 2.44 Å [CoCl₆ octahedron, angles 87 to 93°]. Cl has 3 Co at 2.44 Å. The shortest Co–Co distance is 3.55 Å.", "The strongest bonds, judged by their lengths, form layers, and the shortest contact between those is Cl–Cl at 3.91 Å.", "DFT ends in this structure both from the starting structure and from a learned potential's guess.", "Formation energy: −1.024 eV per atom, from ferromagnetic fcc Co (space group Fm-3m, lower in r²SCAN than its usual form) and Cl₂ molecules.", "Cohesive energy: 3.46 eV per atom, from free atoms. The elements' own are Co 4.73, Cl 1.30. The calculated values leave out spin–orbit coupling, which lowers the cohesive energy of this crystal by 0.05 eV per atom, to 3.41. That estimate has only the changes in the elements' own cohesive energies.", "Magnetism: antiferromagnetic, with no net moment. Spins are parallel out to 6.15 Å, and opposed in all of the Co–Co pairs at 6.32 Å and in none at 7.10 Å. The spins form alternating (001) layers, 6.0 Å apart. The moments within atomic spheres, whose radii are about 0.4 of each atom's shortest bond and so grow with it, are Co ±2.61, Cl ±0.14 μB.", "This is the lowest state found from ten collinear starts. On the structure relaxed from parallel spins, rougher runs with fewer k-points give the states these energies in meV per Co, by the share of Co–Co pairs that are opposed: this order (none at 3.55 Å and all at 6.33 Å), −0.9; none at 3.55 Å and half at 6.33 Å, −0.4; parallel, 0; 1/3 at 3.55 Å and 1/6 at 6.33 Å, +3.0. With each relaxed and with the full k-points, this state lies 0.9 meV per Co below parallel spins. The list leaves out further states, from +3.0 up.", "Band gap (r²SCAN): 1.56 eV, indirect. The least direct gap is 1.63 eV. That is in the zone of the magnetic cell, which is twice as large as the crystal's primitive cell and folds its bands."]}, "run_times": {"this_calculation": ["r²SCAN single point, 15 runs: from 2 s (3 atoms, 108 k-points, light settings) to 29 s (12 atoms, 32 k-points, spin-polarised, light settings) on 4 vCPUs (Intel Xeon), summing to 2.7 min.", "r²SCAN relaxation, 4 runs (3 atoms, spin-polarised): from 8 s (196 k-points, 2 steps) to 36 s (196 k-points, 11 steps) on 4 vCPUs (Intel Xeon), summing to 83 s.", "r²SCAN relaxation (6 atoms, 392 k-points, spin-polarised, 6 steps): 22 s on 16 vCPUs (Intel Xeon).", "r²SCAN single point with band energies, 2 runs (6 atoms, 392 k-points, spin-polarised): 23 s (bands at 22 k-points) and 33 s (bands at 60 k-points) on 4 vCPUs (Intel Xeon).", "Together these used 26 vCPU-minutes."]}}